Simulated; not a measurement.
{"formula": "PtN2", "space_group": "Pa-3", "property": "point defect", "of": {"defect": "P on N's site"}, "method": {"name": "HSE06 supercell at one k-point, with the atoms held where r²SCAN left them after a search in PBEsol, and corrected for its size", "program": "VASP 6.6.1, with our DFT code for the band gap and the permittivities, and pydefect 0.10.1 for the correction", "known_error": "This sort of defect wasn't checked systematically, but donors' levels deeper than 0.1 eV were 0.3 eV from measured ones on average, and anion vacancies' 0.5 eV."}, "notes": ["An electron that might trap itself beside it wasn't sought. Only the nearest neighbours are listed, so longer bonds may be left out.", "In such a compound of Pt, HSE06's gap may be too wide as well as too narrow, and the levels' depths err with it.", "The remaining notes are on the crystal's structure and ground state.", "The gap in r²SCAN is typically 20 to 30% too narrow, by our tests."], "caution": "The crystal's structure or ground state is in some doubt; see the notes after the results.", "structure": {"cell": {"a": 4.82}, "sites": [["Pt", "4a", 0, 0, 0], ["N", "8c", 0.4151, 0.4151, 0.4151]], "relaxed_in": "r²SCAN", "starting_structure": "a calculated one from the Open Quantum Materials Database"}, "values": {"host_band_gap_eV": 2.45, "stable_charges": [0], "transition_levels": []}, "ground_state": {"method": "r²SCAN", "program": "our DFT code", "energy_above_hull_meV_per_atom": 359, "magnetic_order": "none"}, "notes_on_the_results": {"notes": ["Charges from +2 to −2 were calculated, in a supercell of 96 atoms whose images lie 9.6 Å apart. There, at one mean-value k-point, away from Γ, VASP relaxed 14 defect structures with PBEsol, and then, with r²SCAN, the best at each charge that the defect held. A relaxation stops, often at its first step in the second functional, once it is predicted to gain under 4 meV more in the first or 8 meV in the second, and that gain is counted. One that runs out of steps may have up to 50 meV left. The size correction (after Kumagai and Oba) uses a static permittivity of 19.2.", "VASP then ran HSE06 on one of the defect's structures and on the perfect cell, with the atoms held. Those are the states that were stable in r²SCAN or might become so, and the hybrid hasn't tested any other charge. The valence-band top is the perfect cell's highest level, moved by r²SCAN's step from its k-point to the true top, and the gap of 2.4 eV is HSE06's by our DFT code. These values leave out spin–orbit coupling, which narrows the ground state's gap by 0.02 eV.", "The defect is neutral at every Fermi level, with no level found in the gap. No positive state was found to be stable in the gap. No negative state was found to be stable in the gap.", "Counting from the valence-band top, the study from r²SCAN's energies, in the same gap, has no level in the gap.", "At a charge of 0, it has 1 N at 1.63 Å, where N had 1 N at 1.42 Å.", "The remaining notes are on the crystal's structure and ground state.", "Learned potentials relaxed some other structures of this formula and put them higher, and DFT didn't calculate them, so one may still be lower."]}, "run_times": {"this_property": ["Our DFT code, r²SCAN single point (12 atoms, 5×5×5 k-mesh): 3 s on 4 vCPUs (AMD EPYC 9R45).", "Our DFT code, HSE06 single point with band energies (12 atoms, 5×5×5 k-mesh, bands at 2 k-points): 32 s on 16 vCPUs (AMD EPYC).", "Our DFT code, r²SCAN single point with band energies (12 atoms, 250 k-points, bands at 4 k-points): 4 s on 4 vCPUs (AMD EPYC 9R45).", "Our DFT code, r²SCAN DFPT Γ-point phonons, permittivity and Born charges with their ground state (12 atoms, 128 k-points, 432-point k-mesh for the density and further k-points of its own for the field's response): 42 s on 4 vCPUs (AMD EPYC 9R45).", "pydefect, finite-size charge corrections, 11 runs: 3 to 4 s each on 4 vCPUs (AMD EPYC), summing to 38 s.", "Its runs, timed or not, include those on the perfect crystal, and the semilocal search for the defect's structures."]}}